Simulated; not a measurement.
{"formula": "VPd2Pt9", "space_group": "P4/mmm", "property": "relaxed structure and formation energy", "method": {"name": "r²SCAN", "program": "dft", "known_error": "On magnetic metals in our tests, it missed measured formation enthalpies by 0.08 eV per atom and volumes by 2% on average. Its competing phases and elements may have used any of our builds. Put on one zero, their energies agreed within 0.13 meV per atom in nine of ten, but about one magnetic run in fifty ended in another state."}, "notes": ["A learned potential took the relaxation's first steps, and DFT finished it. No distortion of lower symmetry was looked for, except any that an order of spins or orbitals brings, so the crystal may be unstable against one.", "The values with spin–orbit coupling rest on a further run, with no atom moved and the spins started along c. All the others leave it out.", "The hull is built from a list of measured and predicted phases of these elements, in the same method. Most of those were relaxed by a learned potential and then loosely by DFT, which in a few left the potential's cell as it was.", "In our tests the cohesive energies of 22 transition metals missed by 0.4 eV per atom on average, and a compound carries its elements' errors in proportion.", "The states at the Fermi level are averaged over about 0.1 eV.", "A label such as Pt1 counts that element's sites, in the structure's order.", "The formation energy is relative to bcc V, fcc Pd (ferromagnetic in r²SCAN, unlike the real metal; the moments lower that metal by about 10 meV per Pd atom) and fcc Pt.", "Our list of phases has no other structure of this formula, so none was compared.", "r²SCAN can give a metal moments that are too large, or that the real one lacks, and can choose the wrong order."], "values": {"formation_energy_eV_per_atom": -0.22, "energy_above_hull_meV_per_atom": 9, "cohesive_energy_eV_per_atom": 5.55, "band_gap_eV": 0.0, "states_at_fermi_level_per_eV_per_atom": 1.28, "unenhanced_sommerfeld_coefficient_mJ_per_K2_per_mol_of_atoms": 3.02, "density_g_per_cm3": 18.62, "volume_Å3_per_atom": 15.01, "magnetic_order": "ferromagnetic", "kind_of_order_is_decided_in_this_method": true, "net_moment_μB_per_formula_unit": 0.59, "formation_energy_with_spin_orbit_eV_per_atom": -0.215, "band_gap_with_spin_orbit_eV": 0.0, "states_at_fermi_level_with_spin_orbit_per_eV_per_atom": 1.25, "dimensions_of_bonding": 3, "is_polar": false, "nearest_neighbours_Å": {"Pt–Pt": 2.72, "V–Pt": 2.72, "Pd–Pt": 2.76}, "neighbours": {"V": "12 Pt (8 at 2.72 and 4 at 2.76 Å) [cuboctahedron]", "Pd": "12 Pt (4 at 2.76, 4 at 2.78 and 4 at 2.82 Å) [cuboctahedron]", "Pt1": "8 Pt at 2.72 Å and 4 V at 2.76 Å [cuboctahedron]", "Pt2": "8 Pt (4 at 2.76 and 4 at 2.80 Å) and 4 Pd at 2.78 Å [cuboctahedron]", "Pt3": "4 Pd at 2.76 Å and 8 Pt at 2.80 Å [cuboctahedron]", "Pt4": "2 V at 2.72 Å, 8 Pt (2 at 2.72, 4 at 2.76 and 2 at 2.80 Å) and 2 Pd at 2.82 Å [cuboctahedron]"}, "shortest_distances_of_other_pairs_Å": {"V–V": 3.91, "Pd–Pd": 3.91, "V–Pd": 3.92}, "lowest_mixture_of_other_formulas": [{"formula": "VPt8", "space_group": "I4/mmm", "share_of_atoms": 0.5, "formation_energy_eV_per_atom": -0.294, "structure_is_from": "the Materials Project"}, {"formula": "PdPt", "space_group": "R-3m", "share_of_atoms": 0.278, "formation_energy_eV_per_atom": -0.04, "structure_is_from": "the Materials Project"}, {"formula": "VPdPt6", "space_group": "P4/mmm", "share_of_atoms": 0.222, "formation_energy_eV_per_atom": -0.323, "structure_is_from": "Alexandria"}], "energy_above_that_mixture_meV_per_atom": 9}, "structure": {"cell": {"a": 3.906, "c": 11.807}, "sites": [["V", "1a", 0, 0, 0], ["Pd", "2g", 0, 0, 0.3322], ["Pt", "1c", 0.5, 0.5, 0], ["Pt", "2e", 0, 0.5, 0.5], ["Pt", "2h", 0.5, 0.5, 0.3296], ["Pt", "4i", 0, 0.5, 0.16]], "relaxed_in": "r²SCAN", "before_relaxation": {"source": "a calculated one from the Alexandria database", "space_group": "P4/mmm", "cell": {"a": 3.942, "c": 11.846}, "sites": [["V", "1a", 0, 0, 0], ["Pd", "2g", 0, 0, 0.331], ["Pt", "1c", 0.5, 0.5, 0], ["Pt", "2e", 0, 0.5, 0.5], ["Pt", "2h", 0.5, 0.5, 0.3293], ["Pt", "4i", 0, 0.5, 0.1583]]}}, "run_times": {"relaxation_and_ground_state": ["The learned potential PET-OMat, first guess at the structure, which DFT may not use (12 atoms): 13 s on 4 vCPUs (AMD EPYC).", "r²SCAN single point, 4 runs (12 atoms): from 16 s (256 k-points, light settings) to 34 s (324 k-points, spin-polarised, light settings) on 4 vCPUs (Intel Xeon), summing to 1.8 min.", "r²SCAN single point, 10 runs (spin-polarised): from 10 s (24 atoms, 128 k-points, light settings) to 3.2 min (48 atoms, 200 k-points) on 16 vCPUs, summing to 9.6 min.", "r²SCAN relaxation, 5 runs (spin-polarised): from 22 s (12 atoms, 486 k-points, 4 steps) to 2.5 min (48 atoms, 200 k-points, 4 steps) on 16 vCPUs, summing to 5.2 min.", "r²SCAN single point with band energies (12 atoms, 800 k-points, bands at 126 k-points, spin-polarised): 60 s on 16 vCPUs (AMD EPYC).", "r²SCAN single point with density of states (12 atoms, 128 k-points, 1,024-point k-mesh for the density of states, spin-polarised): 14 s on 16 vCPUs (AMD EPYC).", "r²SCAN+SOC single point with density of states (12 atoms, 128 k-points, 1,024-point k-mesh for the density of states): 41 s on 16 vCPUs (AMD EPYC).", "Together these used 4.6 vCPU-hours."]}}